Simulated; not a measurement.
{"material": "amorphous SiO₂/largely crystalline HfO₂ with an oxide layer of 50% Nb and 50% Zr", "family": "dipole layers between amorphous silica and largely crystalline hafnia", "design": {"dopant": "Nb", "codopant": "Zr", "share": 50}, "added_cations_1e14_per_cm2": {"Nb": 3.63, "Zr": 3.63}, "method": "Learned potentials made this structure. NEP89 quenched the two films, and PET-MAD relaxed them, and then, with every mass set to 25 u, melted the middle of the stack at 5000 K, held it at 3200 K for 4.5 ps, cooled it to 1400 K in 9 ps and then to 100 K, and relaxed it. r²SCAN at 500 eV (PAW, Γ point, dipole correction) then relaxed it for up to 12 steps, towards 0.12 eV/Å. Atoms tagged 0 stayed where the potentials put them, and those tagged 2 moved as one body. The undoped stacks' and crystalline oxides' values were calculated beforehand in the DFT code, with the same PAW files. A threshold shift is the vacuum step of a blank, which is the same stack with a layer of HfO₂, less this stack's.", "check_against_measurements": "This method missed its check: for six elements, differences between mean shifts were 0.32 V off, where 0.25 was allowed and predicting no change gives 0.44. That supports a large change's direction, and not its size. The other quantities are unchecked. No measured shift was compared for Nb. No measured shift was compared for Zr.", "limits": "There is no silicon channel, gate metal or fixed charge, and the layer was put at the interface by hand. The potentials have no explicit long-range electrostatics. PET-MAD's energies favour large dipoles more than r²SCAN's do, so it probably exaggerates differences between layers. The slab's free faces can set its gap. The melt's height is fixed by an assumed volume for each oxide, which the added thickness mostly repeats.", "note": "This is one small glass. Its step scatters from glass to glass by 0.6 to 1.2 V, depending on the layer, so only the mean of many is a prediction. A state's shares are as the DFT code divides it among the atoms, and another division would give other shares.", "zero_of_the_shifts": "The blank only adds HfO₂ to HfO₂, which should shift nothing, yet its vacuum step lies 0.26 ± 0.05 V from that of the stack with no layer, for an unknown cause. So the zero of these shifts is unsure by about that much, and those from the blank were mostly more negative than the measured ones. This layer's mean shift is negative from the blank and positive from the stack with no layer, so the calculation doesn't show which way it moves a threshold.", "threshold_shift_of_all_cells_V": {"mean": -0.132, "standard_error": 0.067, "cells": 126, "mean_from_the_stack_with_no_layer": 0.133}, "r2SCAN": {"vacuum_step_hafnia_less_silica_eV": -2.02, "slab_gap_eV": 3.146, "highest_filled_state_shares": {"O": 0.95, "Si": 0.02, "Hf": 0.01, "Zr": 0.02, "Nb": 0.01}, "lowest_empty_state_shares": {"O": 0.33, "Si": 0.0, "Hf": 0.06, "Zr": 0.0, "Nb": 0.6}, "threshold_shift_V": 0.654, "largest_force_left_eV_per_angstrom": 0.089, "dopants": {"Nb": {"effective_coordination_number": 4.96, "oxygen_bond_angstrom": 1.943, "share_of_its_oxygens_on_Si": 0.06, "share_of_its_oxygens_on_Hf": 0.65}, "Zr": {"effective_coordination_number": 4.9, "oxygen_bond_angstrom": 2.044, "share_of_its_oxygens_on_Si": 0.47, "share_of_its_oxygens_on_Hf": 0.29}}, "Si_O_Si_bridges": 42, "oxygens_on_one_Si": 12, "O_O_bonds": 0}, "structure_from_the_learned_potentials": {"cell_angstrom": [10.5, 10.5, 30.0], "elements": "O O O O O Si Si O Si Si Si Si O O O O O O Si O O O Si O Si Si O Si Si O O O O O O Si O O O O Si O O O O Si Si Si O O O Si Si Si O O O O O O O Si O O O Si O O Si Si O O Hf O O O Hf Hf O O O O Hf O O Hf O O Hf O Hf O O O Hf O O O O O Hf Hf O O O O O O O Hf O O O O O O O Hf Hf Hf Hf O O O O O Hf O O Hf Hf O O Hf Hf O O Hf Hf O Hf Hf O O O O Zr O O O O O O O Zr O O O Zr O O O Zr O Nb Nb O O Nb Nb", "tags": "00011101110100101100001110110011101000110001010010101100001001111000111112211211212111211122221112222112222221121112112221112222221211211211122111111111111111111111111111", "positions_angstrom": [[0.65, 7.372, 8.885], [7.923, 1.244, 9.113], [8.606, 9.774, 6.1], [1.943, 3.323, 13.569], [2.605, 10.449, 14.6], [7.823, 6.783, 10.302], [7.054, 9.508, 6.543], [6.634, 10.033, 12.317], [8.648, 2.627, 9.33], [5.376, 6.086, 11.799], [3.577, 5.791, 7.475], [3.438, 9.617, 13.462], [9.646, 9.429, 8.408], [1.666, 3.479, 5.548], [8.923, 7.952, 10.373], [0.365, 2.667, 7.646], [0.222, 7.196, 13.603], [3.941, 6.288, 11.121], [6.63, 6.561, 7.278], [2.725, 1.775, 7.17], [2.504, 6.864, 6.876], [7.392, 6.573, 8.723], [1.238, 3.218, 12.113], [1.238, 1.634, 11.657], [8.674, 4.177, 11.85], [6.426, 0.661, 8.851], [5.482, 0.427, 10.113], [1.63, 7.161, 12.792], [10.016, 9.482, 6.84], [9.395, 3.806, 5.776], [7.615, 3.904, 13.102], [8.579, 5.643, 11.183], [4.018, 0.139, 12.304], [0.58, 0.2, 6.657], [5.97, 1.982, 12.112], [1.262, 1.297, 7.66], [8.175, 3.65, 8.089], [7.003, 2.709, 5.849], [8.071, 3.277, 10.666], [6.475, 2.446, 17.222], [0.353, 3.848, 6.5], [1.536, 0.612, 9.088], [5.041, 6.431, 7.567], [2.136, 4.115, 11.049], [3.737, 4.37, 6.73], [1.62, 5.333, 17.244], [5.783, 1.675, 6.159], [3.136, 2.977, 6.164], [5.702, 4.526, 11.511], [4.432, 2.27, 5.432], [10.294, 6.589, 20.836], [7.929, 3.869, 6.502], [2.581, 5.609, 10.528], [0.591, 0.842, 10.39], [6.676, 9.743, 8.116], [6.801, 7.912, 6.373], [5.627, 1.62, 7.793], [6.175, 0.134, 5.717], [5.964, 4.822, 15.933], [0.434, 5.36, 7.116], [0.163, 8.031, 6.423], [10.212, 8.572, 9.646], [0.217, 9.759, 10.693], [4.957, 3.566, 13.862], [4.736, 8.864, 14.065], [0.928, 6.899, 7.329], [2.892, 5.455, 8.907], [7.207, 5.324, 6.392], [5.483, 0.504, 11.72], [6.05, 3.457, 12.691], [1.467, 6.607, 11.238], [2.37, 8.598, 12.776], [1.486, 10.488, 20.486], [1.507, 0.15, 22.556], [10.251, 8.255, 24.566], [6.701, 6.457, 20.977], [6.841, 8.316, 18.255], [3.254, 1.567, 23.039], [3.464, 1.151, 17.252], [0.204, 0.954, 17.05], [6.755, 0.197, 24.51], [1.444, 3.872, 18.024], [10.252, 6.815, 23.042], [10.275, 1.308, 20.898], [8.555, 8.193, 16.841], [8.445, 5.451, 20.383], [5.002, 7.93, 22.752], [5.104, 6.965, 18.926], [3.344, 8.091, 18.757], [5.169, 1.442, 19.147], [5.003, 9.403, 24.141], [8.514, 5.401, 22.556], [3.253, 0.198, 24.512], [8.5, 7.927, 22.754], [3.308, 2.464, 19.164], [4.922, 9.509, 18.414], [8.439, 1.902, 19.081], [6.749, 8.256, 24.568], [5.003, 2.681, 22.749], [6.755, 5.446, 24.511], [5.004, 4.153, 24.139], [1.443, 5.214, 20.395], [7.761, 7.69, 14.264], [10.256, 5.446, 24.516], [3.254, 5.448, 24.514], [3.254, 8.257, 24.566], [8.514, 0.15, 22.556], [1.506, 5.4, 22.557], [10.256, 0.195, 24.514], [10.15, 8.118, 19.351], [3.312, 1.274, 20.86], [8.504, 2.678, 22.754], [3.211, 6.512, 20.842], [3.348, 9.275, 20.463], [2.595, 6.092, 13.559], [1.503, 7.928, 22.755], [10.211, 9.281, 20.918], [1.91, 10.234, 16.385], [3.252, 6.818, 23.041], [6.751, 6.817, 23.042], [1.504, 9.403, 24.141], [1.851, 6.324, 18.607], [9.275, 3.238, 16.803], [5.002, 3.893, 19.127], [5.008, 0.154, 22.556], [10.255, 3.006, 24.563], [8.504, 9.402, 24.141], [6.752, 3.007, 24.565], [1.506, 2.678, 22.752], [1.506, 4.152, 24.141], [8.579, 0.208, 20.456], [3.256, 3.006, 24.565], [6.859, 9.335, 20.171], [4.983, 5.539, 20.39], [6.753, 1.568, 23.04], [10.14, 4.19, 19.903], [8.379, 7.045, 19.111], [8.507, 4.152, 24.14], [5.096, 10.32, 20.43], [6.783, 1.318, 20.928], [10.367, 2.543, 18.448], [10.255, 1.565, 23.039], [5.005, 5.403, 22.555], [1.52, 1.511, 19.124], [0.367, 6.023, 16.499], [10.203, 3.801, 12.232], [9.094, 10.207, 16.612], [1.371, 9.088, 18.928], [0.227, 9.082, 15.868], [10.058, 1.997, 9.869], [2.885, 5.069, 16.291], [6.446, 7.089, 11.118], [5.532, 0.521, 15.286], [7.015, 10.213, 17.398], [9.756, 7.281, 15.353], [8.233, 0.053, 14.914], [9.103, 9.741, 18.757], [8.26, 5.638, 15.706], [3.28, 4.508, 14.396], [5.984, 7.634, 16.378], [5.417, 6.242, 13.451], [7.598, 4.544, 18.527], [6.678, 9.524, 14.174], [2.917, 8.662, 16.931], [7.634, 4.089, 16.735], [6.671, 2.76, 19.447], [2.866, 3.91, 20.456], [6.966, 3.946, 20.819], [6.464, 6.454, 15.078], [5.399, 0.751, 17.041]]}, "structure_after_r2SCAN": {"cell_angstrom": [10.5, 10.5, 30.0], "elements": "O O O O O Si Si O Si Si Si Si O O O O O O Si O O O Si O Si Si O Si Si O O O O O O Si O O O O Si O O O O Si Si Si O O O Si Si Si O O O O O O O Si O O O Si O O Si Si O O Hf O O O Hf Hf O O O O Hf O O Hf O O Hf O Hf O O O Hf O O O O O Hf Hf O O O O O O O Hf O O O O O O O Hf Hf Hf Hf O O O O O Hf O O Hf Hf O O Hf Hf O O Hf Hf O Hf Hf O O O O Zr O O O O O O O Zr O O O Zr O O O Zr O Nb Nb O O Nb Nb", "tags": "00011101110100101100001110110011101000110001010010101100001001111000111112211211212111211122221112222112222221121112112221112222221211211211122111111111111111111111111111", "positions_angstrom": [[0.65, 7.372, 8.885], [7.923, 1.244, 9.113], [8.606, 9.774, 6.1], [2.063, 3.304, 13.547], [2.982, 10.157, 14.656], [7.874, 6.755, 10.285], [7.054, 9.508, 6.543], [6.904, 9.884, 12.114], [8.672, 2.616, 9.311], [5.45, 5.912, 11.785], [3.577, 5.791, 7.475], [3.788, 9.448, 13.439], [9.646, 9.429, 8.408], [1.666, 3.479, 5.548], [8.915, 7.971, 10.367], [0.365, 2.667, 7.646], [0.392, 7.336, 13.438], [4.025, 6.141, 11.118], [6.63, 6.561, 7.278], [2.725, 1.775, 7.17], [2.504, 6.864, 6.876], [7.392, 6.573, 8.723], [1.312, 3.18, 12.114], [1.275, 1.603, 11.66], [8.784, 4.185, 11.815], [6.426, 0.661, 8.851], [5.499, 0.455, 10.122], [1.822, 7.174, 12.7], [10.016, 9.482, 6.84], [9.395, 3.806, 5.776], [7.712, 3.957, 13.077], [8.718, 5.637, 11.119], [4.314, 0.099, 12.4], [0.58, 0.2, 6.657], [6.356, 1.846, 12.14], [1.262, 1.297, 7.66], [8.175, 3.65, 8.089], [7.003, 2.709, 5.849], [8.144, 3.29, 10.656], [6.979, 2.188, 17.015], [0.353, 3.848, 6.5], [1.536, 0.612, 9.088], [5.041, 6.431, 7.567], [2.178, 4.061, 11.023], [3.737, 4.37, 6.73], [1.942, 5.235, 17.1], [5.783, 1.675, 6.159], [3.136, 2.977, 6.164], [5.772, 4.358, 11.446], [4.432, 2.27, 5.432], [10.79, 6.337, 20.622], [7.929, 3.869, 6.502], [2.638, 5.546, 10.511], [0.604, 0.822, 10.395], [6.676, 9.743, 8.116], [6.801, 7.912, 6.373], [5.627, 1.62, 7.793], [6.175, 0.134, 5.717], [6.39, 4.504, 15.792], [0.434, 5.36, 7.116], [0.163, 8.031, 6.423], [10.217, 8.57, 9.639], [0.246, 9.736, 10.696], [5.073, 3.349, 13.782], [5.119, 8.644, 13.915], [0.928, 6.899, 7.329], [2.892, 5.455, 8.907], [7.207, 5.324, 6.392], [5.731, 0.43, 11.711], [6.202, 3.339, 12.645], [1.577, 6.596, 11.182], [2.711, 8.519, 12.649], [1.976, 10.304, 20.247], [1.995, -0.106, 22.321], [10.739, 7.999, 24.332], [7.182, 6.192, 20.74], [7.332, 8.057, 18.061], [3.742, 1.31, 22.805], [3.942, 0.887, 17.144], [0.608, 0.712, 16.956], [7.244, -0.06, 24.276], [1.797, 3.828, 17.959], [10.74, 6.559, 22.808], [10.742, 1.048, 20.65], [8.811, 7.991, 16.545], [8.92, 5.213, 20.158], [5.491, 7.673, 22.518], [5.583, 6.679, 18.737], [3.86, 7.816, 18.623], [5.686, 1.188, 18.947], [5.492, 9.147, 23.906], [9.002, 5.145, 22.322], [3.741, -0.059, 24.278], [8.988, 7.671, 22.52], [3.857, 2.235, 18.97], [5.393, 9.236, 18.251], [8.92, 1.573, 18.839], [7.238, 7.999, 24.334], [5.491, 2.425, 22.514], [7.243, 5.19, 24.277], [5.492, 3.896, 23.905], [1.881, 4.926, 20.153], [7.988, 7.358, 14.026], [10.744, 5.19, 24.282], [3.742, 5.192, 24.279], [3.742, 8.001, 24.332], [9.003, -0.107, 22.322], [1.994, 5.144, 22.322], [10.744, -0.061, 24.279], [10.74, 7.825, 19.096], [3.823, 1.055, 20.642], [8.992, 2.422, 22.519], [3.681, 6.299, 20.576], [3.806, 9.057, 20.282], [2.654, 6.056, 13.531], [1.991, 7.672, 22.521], [10.758, 9.014, 20.656], [2.3, 9.872, 16.436], [3.74, 6.561, 22.807], [7.239, 6.56, 22.808], [1.992, 9.146, 23.907], [2.081, 6.26, 18.461], [9.769, 3.005, 16.594], [5.535, 3.627, 18.868], [5.496, -0.102, 22.321], [10.744, 2.749, 24.329], [8.992, 9.145, 23.907], [7.24, 2.751, 24.331], [1.994, 2.422, 22.518], [1.994, 3.895, 23.906], [9.069, -0.118, 20.214], [3.744, 2.75, 24.331], [7.338, 9.068, 19.988], [5.435, 5.243, 20.162], [7.241, 1.312, 22.806], [10.573, 3.896, 19.821], [8.932, 6.795, 18.863], [8.995, 3.896, 23.906], [5.583, 10.063, 20.221], [7.289, 1.054, 20.706], [10.814, 2.32, 18.276], [10.743, 1.309, 22.805], [5.493, 5.146, 22.32], [2.022, 1.402, 18.949], [0.689, 5.828, 16.312], [10.289, 3.794, 12.251], [9.492, 10.012, 16.437], [1.865, 9.034, 18.632], [0.612, 8.778, 15.934], [10.069, 1.969, 9.875], [3.25, 4.97, 16.206], [6.518, 6.955, 11.173], [5.999, 0.283, 15.091], [7.453, 9.988, 17.242], [10.028, 7.071, 15.194], [8.677, -0.284, 14.696], [9.532, 9.359, 18.529], [8.628, 5.406, 15.519], [3.487, 4.477, 14.263], [6.336, 7.312, 16.266], [5.443, 5.97, 13.45], [8.133, 4.268, 18.331], [7.073, 9.252, 13.926], [3.386, 8.274, 16.788], [8.113, 3.83, 16.519], [7.187, 2.489, 19.235], [3.46, 3.762, 20.219], [7.44, 3.675, 20.611], [6.743, 6.162, 14.941], [5.857, 0.51, 16.84]]}, "run_times": ["melt and quench of 2 cells with the learned potential PET-MAD, 64 runs (170 atoms): 2,002 to 7,638 s each on 4 vCPUs (AMD EPYC, Intel Xeon).", "r²SCAN relaxation, 128 runs (170 atoms): 120 to 1,322 s each on 16 vCPUs (AMD EPYC, Intel Xeon).", "HSE06 single point, 4 runs (170 atoms): 693 to 792 s each on 16 vCPUs (AMD EPYC)."]}